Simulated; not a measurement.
{"formula": "Na4LiReO6", "space_group": "C2/m", "property": "relaxed structure and formation energy", "method": {"name": "r²SCAN", "program": "dft", "known_error": "On oxides and halides in our tests, it missed measured formation enthalpies by 0.07 eV per atom and volumes by 1% on average. Its competing phases and elements may have used any of our builds. Put on one zero, their energies agreed within 0.13 meV per atom in nine of ten, but about one magnetic run in fifty ended in another state."}, "notes": ["A learned potential took the relaxation's first steps, and DFT finished it. No distortion of lower symmetry was looked for, except any that an order of spins or orbitals brings, so the crystal may be unstable against one.", "The values with spin–orbit coupling rest on a further run, with no atom moved. All the others leave it out.", "The hull is built from a list of measured and predicted phases of these elements, in the same method. Most of those were relaxed by a learned potential and then loosely by DFT, which in a few left the potential's cell as it was.", "In our tests the cohesive energies of 22 transition metals missed by 0.4 eV per atom on average, and a compound carries its elements' errors in proportion.", "A label such as Na1 counts that element's sites, in the structure's order.", "The formation energy is relative to bcc Na, bcc Li, hcp Re and O₂ molecules.", "Our list of phases has no other structure of this formula, so none was compared.", "The gap in r²SCAN is typically 20 to 30% too narrow, by our tests."], "values": {"formation_energy_eV_per_atom": -1.944, "energy_above_hull_meV_per_atom": 14, "cohesive_energy_eV_per_atom": 4.48, "band_gap_eV": 2.58, "gap_is_direct": true, "least_direct_gap_eV": 2.58, "density_g_per_cm3": 4.67, "volume_Å3_per_atom": 11.3, "magnetic_order": "none", "formation_energy_with_spin_orbit_eV_per_atom": -1.938, "band_gap_with_spin_orbit_eV": 2.5, "least_direct_gap_with_spin_orbit_eV": 2.5, "dimensions_of_bonding": 3, "is_polar": false, "nearest_neighbours_Å": {"Re–O": 1.86, "Li–O": 2.09, "Na–O": 2.26}, "neighbours": {"Na1": "6 O (2 at 2.31, 2 at 2.39 and 2 at 2.41 Å) [NaO₆ octahedron, angles 69 to 98°]", "Na2": "6 O (2 at 2.26, 2 at 2.33 and 2 at 2.39 Å) [NaO₆ octahedron, angles 70 to 101°]", "Li": "4 O at 2.09 Å [LiO₄ square, angles 79 to 101°]", "Re": "6 O (2 at 1.86 and 4 at 1.90 Å) [ReO₆ octahedron]", "O1": "1 Re at 1.86 Å and 4 Na (2 at 2.26 and 2 at 2.31 Å)", "O2": "1 Re at 1.90 Å, 1 Li at 2.09 Å and 4 Na (1 at 2.33, 2 at 2.39 and 1 at 2.41 Å)"}, "shortest_distances_of_other_pairs_Å": {"Li–Re": 2.98, "Na–Na": 2.98, "Na–Li": 3.11, "Na–Re": 3.21}, "lowest_mixture_of_other_formulas": [{"formula": "Na5ReO6", "space_group": "C2/m", "share_of_atoms": 0.8, "formation_energy_eV_per_atom": -1.912, "structure_is_from": "the Materials Project"}, {"formula": "Li5ReO6", "space_group": "C2/m", "share_of_atoms": 0.2, "formation_energy_eV_per_atom": -2.145, "structure_is_from": "the Materials Project"}], "energy_above_that_mixture_meV_per_atom": 14}, "structure": {"cell": {"a": 5.62, "b": 9.626, "c": 5.554, "beta": 115.5}, "sites": [["Na", "4g", 0, 0.3227, 0], ["Na", "4h", 0, 0.1668, 0.5], ["Li", "2a", 0, 0, 0], ["Re", "2d", 0, 0.5, 0.5], ["O", "4i", 0.3058, 0, 0.6999], ["O", "8j", 0.2284, 0.3626, 0.7301]], "relaxed_in": "r²SCAN", "before_relaxation": {"source": "a calculated one from the Open Quantum Materials Database", "space_group": "C2/m", "cell": {"a": 5.533, "b": 9.631, "c": 5.459, "beta": 114.37}, "sites": [["Na", "4g", 0, 0.3204, 0], ["Na", "4h", 0, 0.1677, 0.5], ["Li", "2a", 0, 0, 0], ["Re", "2d", 0, 0.5, 0.5], ["O", "4i", 0.2995, 0, 0.7084], ["O", "8j", 0.2311, 0.3614, 0.7326]]}}, "notes_on_the_results": {"notes": ["Through its 6 O, Na1 shares edges with 7 Na, 1 Li and 2 Re, and corners with 4 Na (Na–O–Na 155 to 163°), 2 Li and 2 Re. Through its 6 O, Na2 shares edges with 7 Na and 3 Re, and corners with 4 Na (Na–O–Na 155 to 163°) and 4 Li. Through its 4 O, Li shares edges with 2 Na and 2 Re, and corners with 12 Na. Through its 6 O, Re shares edges with 10 Na and 2 Li, and corners with 4 Na.", "No moments survive from a start with parallel spins.", "The band gap is direct, at the zone-boundary point k = (0.5, 0.5, −0.5). The valence bands are as high at a point near k = (0.43, 0.03, −0.53), to within 0.01 eV. Here k is in the reciprocal axes of the conventional cell."]}, "run_times": {"relaxation_and_ground_state": ["The learned potential PET-MAD, first guess at the structure, which DFT may not use (12 atoms): 18 s on 4 vCPUs (AMD EPYC).", "r²SCAN single point, 3 runs (12 atoms): from 6 s (48 k-points) to 15 s (7×7×7 k-mesh) on 4 vCPUs (Intel Xeon), summing to 28 s.", "r²SCAN relaxation (12 atoms, 4×4×4 k-mesh, 6 steps): 14 s on 4 vCPUs (Intel Xeon).", "r²SCAN single point with band energies (12 atoms, 4×4×4 k-mesh, bands at 131 k-points): 3 s on 16 vCPUs (AMD EPYC).", "r²SCAN single point with band energies (12 atoms, 4×4×4 k-mesh, bands at 25 k-points): 10 s on 4 vCPUs (Intel Xeon).", "r²SCAN+SOC single point with band energies (12 atoms, 48 k-points, bands at 11 k-points): 9 s on 16 vCPUs (Intel Xeon).", "Together these used 7.9 vCPU-minutes."]}}